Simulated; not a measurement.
{"formula": "Rh2In5", "space_group": "C2/m", "property": "electric field gradients and quadrupole couplings", "method": {"name": "r²SCAN", "program": "dft", "known_error": "In our tests on 74 crystals, 83 quadrupole couplings of various elements lay typically 10% from the measured ones, and within 25% four times in five, though small ones can be far off."}, "notes": ["The gradients are for atoms at rest. Vzz is the tensor's principal value of largest size. A coupling is the size of eQVzz/h, for the isotope's tabulated quadrupole moment Q (Stone, IAEA, INDC(NDS)-0833, 2021). A site's number counts its element's sites in the structure's order.", "Spin–orbit coupling is left out, which can move the gradients at and beside In. In our tests it moved some heavy elements' by next to nothing, and Bi's in Bi₂Se₃ by over half."], "caution": "Some of these results are doubtful; see the notes after them.", "structure": {"cell": {"a": 9.608, "b": 4.102, "c": 7.928, "beta": 114.33}, "sites": [["Rh", "4i", 0.3479, 0, 0.7886], ["In", "2a", 0, 0, 0], ["In", "4i", 0.1235, 0, 0.4349], ["In", "4i", 0.3511, 0, 0.182]], "relaxed_in": "r²SCAN", "starting_structure": "a calculated one from the Alexandria database"}, "values": {"sites": {"Rh": {"Vzz_1e21_V_per_m2": -1.2, "asymmetry": 0.79}, "In1": {"Vzz_1e21_V_per_m2": 22.2, "asymmetry": 0.57, "Vzz_axis": "at 90° to its shortest bond (to Rh)", "isotope": "115In", "quadrupole_coupling_size_MHz": 415, "highest_NQR_line_MHz": 67.3}, "In2": {"Vzz_1e21_V_per_m2": 9.53, "asymmetry": 0.81, "Vzz_axis": "at 64° to its shortest bond (to Rh)", "isotope": "115In", "quadrupole_coupling_size_MHz": 178, "highest_NQR_line_MHz": 28.0}, "In3": {"Vzz_1e21_V_per_m2": -14.1, "asymmetry": 0.62, "Vzz_axis": "along a (towards a neighbouring Rh)", "isotope": "115In", "quadrupole_coupling_size_MHz": 263, "highest_NQR_line_MHz": 42.5}}}, "ground_state": {"method": "r²SCAN", "program": "dft", "energy_above_hull_meV_per_atom": 57, "magnetic_order": "none"}, "notes_on_the_results": {"notes": ["By Löwdin's projections, In1's p orbital along the axis of Vzz holds 0.52 electrons, and the two across it 0.72 each on average; In2's p orbital along the axis of Vzz holds 0.60 electrons, and the two across it 0.68 each on average; In3's p orbital along the axis of Vzz holds 0.74 electrons, and the two across it 0.59 each on average. These counts move charge from anions to cations, so they compare only between sites with like neighbours, and to about 0.03 electron. In our tests an imbalance of under 0.2 electron followed the gradient poorly.", "At Rh, a coarser mesh of k-points may change the gradient by up to a quarter, or by 0.04 × 10²¹ V/m² where it is small.", "Where the asymmetry is near 1, Vzz's sign and axis say little.", "The remaining notes are on the crystal's structure and ground state.", "Learned potentials relaxed some other structures of this formula and put them higher, and DFT didn't calculate them, so one may still be lower."]}, "run_times": {"this_property": ["r²SCAN single point with electric field gradients, 2 runs (7 atoms): 12 s (1,536 k-points) and 29 s (3,267 k-points) on 16 vCPUs (AMD EPYC).", "r²SCAN single point (7 atoms, 675 k-points): 9 s on 16 vCPUs (AMD EPYC).", "Together these used 13 vCPU-minutes."]}}